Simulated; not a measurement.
{"formula": "Rb2TlPa3Se8", "space_group": "Cm", "property": "Bader charges", "method": {"name": "r²SCAN+rVV10, with Bader's analysis of the density", "program": "our DFT code", "known_error": "In our tests on over 100 crystals, our DFT code's and VASP's mean charges of an element differed by 0.01 e in the median, and by about 0.3 e at most, in perchlorates, where our DFT code's match a calculation with all the electrons."}, "notes": ["Sites are numbered by element in the order of the structure's list, and are given only where an element's atoms differ by 0.05 e or more.", "A Bader charge is not an oxidation state: in a salt it's usually smaller, and in an alloy it also counts how the atoms share the space.", "Our own script averages the atoms' charges, and gives any maximum of the density on a bond between two like atoms of a non-metal or metalloid to those atoms.", "Electrons between the atoms, as in an electride, count as an atom's unless the density has a maximum there.", "The values leave out spin–orbit coupling.", "The remaining notes are on the crystal's structure and ground state.", "Few compounds of Pa have been made, so a missing competing phase is likelier than usual.", "A partly filled 5f shell has several states in r²SCAN, and a calculation can end in one that is up to 0.1 eV per atom above the lowest, with another gap and another ranking of the magnetic orders. An order of the 5f electrons can distort a crystal far more here than it really does: in our tests it strained a cubic one by 3.5%.", "r²SCAN+rVV10 can give a metal moments that are too large, or that the real one lacks, and can choose the wrong order."], "caution": "The crystal's structure or ground state is in some doubt; see the notes after the results.", "structure": {"cell": {"a": 14.881, "b": 8.241, "c": 8.52, "beta": 110.49}, "sites": [["Rb", "2a", 0, 0, 0], ["Rb", "2a", 0.3386, 0, 0.0356], ["Tl", "2a", 0.5367, 0, 0.8756], ["Pa", "2a", 0.9362, 0, 0.4819], ["Pa", "4b", 0.1892, 0.25, 0.4949], ["Se", "2a", 0.1382, 0, 0.6905], ["Se", "2a", 0.219, 0, 0.301], ["Se", "2a", 0.6755, 0, 0.7083], ["Se", "2a", 0.7323, 0, 0.2952], ["Se", "4b", 0.3872, 0.2527, 0.6742], ["Se", "4b", 0.4943, 0.2523, 0.3108]], "relaxed_in": "r²SCAN+rVV10", "starting_structure": "a calculated one from the Alexandria database"}, "values": {"mean_charges_e": {"Rb": 0.82, "Tl": 0.53, "Pa": 2.13, "Se": -1.07}, "charges_of_unlike_sites_e": {"Se1": -1.14, "Se2": -1.06, "Se3": -1.0, "Se4": -1.09, "Se5": -1.06, "Se6": -1.08}, "mean_basin_volumes_Å3": {"Rb": 29.3, "Tl": 37.1, "Pa": 21.1, "Se": 39.2}}, "ground_state": {"method": "r²SCAN+rVV10", "program": "our DFT code", "energy_above_hull_meV_per_atom": 105, "magnetic_order": "antiferromagnetic", "kind_of_order_is_decided_in_this_method": false}, "notes_on_the_results": {"notes": ["The basins leave out 3% of the cell, where the density is under 0.001 electrons per bohr³.", "The remaining notes are on the crystal's structure and ground state.", "The crystal's relaxation began in space group R3m with 14 atoms in the primitive cell, and didn't keep that symmetry.", "The ground state's moments on protactinium are the spins alone, without the orbital moments that spin–orbit coupling brings. The real moments on protactinium, and their order, may be quite different, or they may vanish.", "The magnetic order is undecided, since the lowest states are too close to rank with confidence.", "The ground state's Fermi level lies about 0.3 eV above a gap of about 1.1 eV, with 4 electrons between them for every 28 atoms. r²SCAN puts the filled 5f levels of protactinium too high and the empty ones too low, which can close a gap."]}, "run_times": {"this_property": ["Our DFT code, r²SCAN+rVV10 single point with Bader charges, with its SCF unconverged (28 atoms, 100 k-points, spin-polarised): 14 min on 16 vCPUs (AMD EPYC).", "Our DFT code, r²SCAN+rVV10 single point with Bader charges (28 atoms, 100 k-points, spin-polarised): 9.2 min on 32 vCPUs (AMD EPYC).", "Together these used 8.5 vCPU-hours."]}}